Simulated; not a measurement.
{"formula": "AlF3", "space_group": "R-3c", "property": "relaxed structure and formation energy", "method": {"name": "r²SCAN", "program": "dft", "known_error": "On oxides and halides in our tests, it missed measured formation enthalpies by 0.07 eV per atom and volumes by 1% on average. Its competing phases and elements may have used one too. Put on one zero, their energies agreed within 0.13 meV per atom in nine of ten, but about one magnetic run in fifty ended in another state."}, "notes": ["A learned potential took the relaxation's first steps, and DFT finished it. No distortion of lower symmetry was looked for, except any that an order of spins or orbitals brings, so the crystal may be unstable against one.", "The hull is built from a list of measured and predicted phases of these elements, in the same method. Most of those were relaxed by a learned potential and then loosely by DFT, which in a few left the potential's cell as it was.", "The formation energy is relative to fcc Al and F₂ molecules.", "The gap of a halide in r²SCAN is typically 25 to 35% too narrow, by our tests."], "structure": {"cell": {"a": 4.884, "c": 12.482}, "sites": [["Al", "6b", 0, 0, 0], ["F", "18e", 0.4136, 0, 0.25]], "relaxed_in": "r²SCAN", "before_relaxation": {"source": "a measured one from the Crystallography Open Database", "space_group": "R-3c", "cell": {"a": 4.93, "c": 12.446}, "sites": [["Al", "6b", 0, 0, 0], ["F", "18e", 0.4275, 0, 0.25]]}}, "values": {"formation_energy_eV_per_atom": -3.87, "energy_above_hull_meV_per_atom": 0, "cohesive_energy_eV_per_atom": 5.43, "band_gap_eV": 9.08, "gap_is_direct": true, "least_direct_gap_eV": 9.08, "density_g_per_cm3": 3.24, "volume_Å3_per_atom": 10.75, "magnetic_order": "none", "dimensions_of_bonding": 3, "is_polar": false, "nearest_neighbours_Å": {"Al–F": 1.8}, "neighbours": {"Al": "6 F at 1.80 Å [AlF₆ octahedron]", "F": "2 Al at 1.80 Å (153° apart)"}, "shortest_distances_of_other_pairs_Å": {"Al–Al": 3.5}, "lowest_mixture_of_other_formulas": [{"formula": "F2", "space_group": "C2/c", "share_of_atoms": 0.75, "formation_energy_eV_per_atom": -0.048, "structure_is_from": "the Materials Project"}, {"formula": "Al", "share_of_atoms": 0.25}], "energy_above_that_mixture_meV_per_atom": -3833}, "measured": ["Measured at an unlisted temperature: a = 4.930 Å and c = 12.446 Å (Daniel et al., Journal of Physics Condensed Matter, 1990; COD 1000467). The relaxed volume is 1.6% smaller. In the measured cell, the relaxed fractional coordinates put every atom within 0.07 Å of its measured place.", "The measured enthalpy of formation is −3.913 eV per atom, at room temperature, taken here to be of the form with space group R-3c (quoted by Friedrich et al., arXiv:1811.08952, 2018).", "The measured heat capacity is 18.77 J/(K·mol of atoms), at 298.15 K (quoted by the CRC Handbook of Chemistry and Physics, 2000).", "The measured standard entropy is 16.62 J/(K·mol of atoms), at 298.15 K (quoted by the CRC Handbook of Chemistry and Physics, 2000).", "The measured refractive index is 1.377, for light of 589 nm polarised along c (quoted by Jacobsen et al., Mineralogical Magazine, 2014).", "The measured refractive index is 1.377, for light of 589 nm polarised in the basal plane (quoted by Jacobsen et al., Mineralogical Magazine, 2014).", "The measured isotropic chemical shift of its F atoms is −172 ppm, relative to CFCl₃, by magic-angle-spinning NMR (quoted by Sadoc et al., arXiv:1105.1645, 2011).", "A measured enthalpy of formation is usually for about 298 K, and from the elements in their standard states. It includes zero-point motion and the heat that the compound and its elements take up from 0 K, which a calculated formation energy leaves out.", "Measured: band gap 11.0 eV (approximate value).", "Measured: cohesive energy 2067.5 kJ/mol (298 K, enthalpy of atomisation at 298.15 K).", "Measured: cohesive energy 5.35 eV per atom (heats of formation).", "Measured: cohesive energy 510 kcal/mol (298 K).", "Measured: density 3.197 g/cm³ (293 K).", "Measured: density 3.1 g/cm³ (trigonal).", "Measured: formation enthalpy -1510.4 kJ/mol (single crystal, 298.15 K, fluorine combustion calorimetry).", "Measured: formation enthalpy -1504 kJ/mol (298 K).", "Measured: volume 10.90 Å³/atom (diffraction).", "Measured: volume 10.92 Å³/atom (diffraction)."], "notes_on_the_results": {"notes": ["Through its 6 F, Al shares corners with 6 Al (Al–F–Al 153°).", "Another structure of this formula, a measured one (COD 1000238) in space group Cmcm, lies 7 meV per atom above the crystal.", "The relaxed crystal is itself among the listed phases, one from the Materials Project, and the Materials Project or the COD lists a sample in its space group.", "No moments survive from a start with parallel spins.", "The band gap is direct, at Γ."]}, "run_times": {"relaxation_and_ground_state": ["r²SCAN single point, 2 runs (8 atoms): 5 s (5×5×5 k-mesh, spin-polarised) and 5 s (432 k-points) on 4 vCPUs (AMD EPYC).", "r²SCAN relaxation (8 atoms, 5×5×5 k-mesh, 6 steps): 5 s on 4 vCPUs (AMD EPYC).", "r²SCAN single point with band energies, 2 runs (8 atoms, 5×5×5 k-mesh): 4 s (bands at 3 k-points) and 5 s (bands at 101 k-points) on 4 vCPUs (AMD EPYC).", "Together these used 96 vCPU-seconds."]}}